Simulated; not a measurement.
{"formula": "MoSeS", "space_group": "P-6m2", "property": "refractive index and optical absorption", "method": {"name": "r²SCAN+rVV10 by independent particles, moved to HSE06's gap, without excitons, local fields, phonons or spin–orbit coupling", "program": "dft", "known_error": "In our tests on 54 crystals with direct gaps over 1.2 eV, it missed the refractive index measured below the gap by 3% on average, while Abbe numbers were about a quarter too high, and absorption near the edge was often only half the measured."}, "notes": ["Local fields would lower the index and the absorption most for light polarised perpendicular to its layers. In our tests on four layered semiconductors, that index less the one within the layers was 0.2 to 0.6 too high, so a large birefringence may be half the real one, and a small one many times too small or of the wrong sign."], "caution": "Some of these results are doubtful; see the notes after them.", "structure": {"cell": {"a": 3.237, "c": 12.767}, "sites": [["Mo", "1a", 0, 0, 0], ["Mo", "1d", "1/3", "2/3", 0.5], ["Se", "2g", 0, 0, 0.3683], ["S", "2h", "1/3", "2/3", 0.1203]], "relaxed_in": "r²SCAN+rVV10", "starting_structure": "a calculated one from the Materials Project"}, "values": {"refractive_index_at_long_wavelengths": 3.58, "electronic_permittivity": 12.8, "refractive_index_at_589_nm": 4.63, "refractive_index_at_589_nm_by_polarisation": {"across c": 5.15, "along c": 3.38}, "birefringence_at_long_wavelengths": 0.791, "birefringence_at_589_nm": 1.762, "abbe_number": null, "onset_of_direct_absorption_at_1_per_μm_eV": 1.83, "onset_above_band_gap_eV": 0.84, "onset_of_direct_absorption_at_10_per_μm_eV": 2.07, "direct_absorption_at_589_nm_per_μm": 13, "efficiency_of_an_ideal_solar_cell_0.5_μm_thick_by_direct_absorption_percent": 12.9}, "ground_state": {"method": "r²SCAN+rVV10", "program": "dft", "energy_above_hull_meV_per_atom": 13, "magnetic_order": "none"}, "notes_on_the_results": {"notes": ["Every transition is moved up by 0.26 eV, which makes the least direct gap 1.10 eV, as in HSE06. The band gap in HSE06 is 0.99 eV, and without phonons nothing is absorbed between the two.", "The transition across r²SCAN+rVV10's least direct gap, at K, is weak: its Kane energy 2|p|²/m is 0.02 eV, as a mean over polarisations (0.04 across c and 0.00 along c). The first transition at that point whose mean Kane energy is 1 eV or more lies 0.75 eV higher.", "Direct absorption that is under 1 per μm, but can still matter in a thick piece, begins at the least direct gap of 1.10 eV.", "Some polarisation reaches 1 per μm at 1.83 eV, and at 2.38 eV all of them do, a spread of 0.55 eV. By axis, it is first reached at 1.83 eV across c and 2.38 eV along c.", "Up to 8 eV, the mean ε₂, smoothed, has peaks of 19 at 3.1 eV and 14 at 5.3 eV.", "Light of 589 nm lies above the direct gap, so the index there is the real part of a complex one, which we haven't tested and which can change fast with the wavelength. The mean index rises by 0.3519 from 656 to 486 nm, for an Abbe number of 10.3, which doesn't count, since the crystal absorbs at or near those wavelengths.", "Sunlight (AM1.5G) offers 49.0 mA/cm² above the band gap of 0.99 eV, of which a film 500 nm thick on a mirror, with no reflection at its front, absorbs 20.8 by direct transitions. With only the radiative loss of a perfect absorber with that gap, a film's efficiency would be 12.9%.", "The onsets share the error of HSE06's gap. In our tests on 27 semiconductors to which it gave under 1 eV, HSE06 missed the measured gap by 0.2 eV on average.", "The remaining notes are on the crystal's structure and ground state.", "The crystal's relaxation moved far from the starting structure.", "The crystal's relaxation began in space group Amm2 with 6 atoms in the primitive cell, and ended within 0.03 Å of the higher symmetry of space group P-6m2.", "At its size, the gap in r²SCAN+rVV10 is typically 20 to 40% too narrow, by our tests, and can be under half the real one."]}, "run_times": {"this_property": ["HSE06 single point with band energies (6 atoms, 225 k-points, bands at 3 k-points): 49 s on 16 vCPUs (Intel Xeon).", "HSE06 single point (6 atoms, 225 k-points): 37 s on 16 vCPUs (AMD EPYC).", "r²SCAN+rVV10 single point with independent-particle optics, 2 runs (6 atoms, 363 k-points): 18 s (1 k-point for the optics, 20 empty bands) and 6.2 min (34 empty bands) on 4 vCPUs (AMD EPYC).", "Together these used 49 vCPU-minutes."]}}